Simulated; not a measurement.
{"formula": "YV6Ge6", "space_group": "Immm", "property": "Bader charges", "method": {"name": "r²SCAN, with Bader's analysis of the density", "program": "our DFT code", "known_error": "In our tests on over 100 crystals, our DFT code's and VASP's mean charges of an element differed by 0.01 e in the median, and by about 0.3 e at most, in perchlorates, where our DFT code's match a calculation with all the electrons."}, "notes": ["Sites are numbered by element in the order of the structure's list, and are given only where an element's atoms differ by 0.05 e or more.", "A Bader charge is not an oxidation state: in a salt it's usually smaller, and in an alloy it also counts how the atoms share the space.", "Our own script averages the atoms' charges, and gives any maximum of the density on a bond between two like atoms of a non-metal or metalloid to those atoms.", "Electrons between the atoms, as in an electride, count as an atom's unless the density has a maximum there."], "values": {"mean_charges_e": {"Y": 1.6, "V": 0.67, "Ge": -0.93}, "charges_of_unlike_sites_e": {"Ge1": -0.84, "Ge2": -0.88, "Ge3": -1.07}, "mean_basin_volumes_Å3": {"Y": 14.2, "V": 11.5, "Ge": 19.3}}, "structure": {"cell": {"a": 5.228, "b": 8.422, "c": 9.05}, "sites": [["Y", "2a", 0, 0, 0], ["V", "4h", 0, 0.2459, 0.5], ["V", "8k", 0.25, 0.25, 0.25], ["Ge", "4g", 0, 0.3425, 0], ["Ge", "4i", 0, 0, 0.3333], ["Ge", "4j", 0.5, 0, 0.1646]], "relaxed_in": "r²SCAN", "starting_structure": "a calculated one from the Alexandria database"}, "ground_state": {"method": "r²SCAN", "program": "our DFT code", "energy_above_hull_meV_per_atom": 7, "magnetic_order": "none"}, "notes_on_the_results": {"notes": ["The remaining notes are on the crystal's structure and ground state.", "Another structure of this formula, one built by analogy with a form of YMn₆Ge₆, in space group P6/mmm, lies 7 meV per atom below the crystal."]}, "run_times": {"this_property": ["Our DFT code, r²SCAN single point with Bader charges (13 atoms, 500 k-points): 16 s on 16 vCPUs (AMD EPYC)."]}}